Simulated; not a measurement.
{"film": "amorphous Al₂SiO₅", "guest": "Cs", "method": "Plane-wave PAW DFT in our DFT code, at Γ, in fixed periodic cells with one added atom of the guest. Many starts were proposed by a learned potential, and r²SCAN found every structure here, with a cutoff of 330 eV, coarse grids and a held total spin. Energies are single points at those structures, with a free spin and the program's search for lower electronic states, in r²SCAN, r²SCAN+rVV10 and PBEsol at 570 eV, and in HSE06 and DD-PBE0 at 510 eV. (The cutoffs are smooth, and the program's warnings quote their upper ends, 10% higher.) Another method may prefer another site, spin or path than r²SCAN's. DD-PBE0 is PBE0 with 1/ε∞ of exact exchange, here 0.39. A full shell with a wide gap was tested for a magnetic state only in r²SCAN. There is no spin–orbit coupling, and no thermal or zero-point term. A cell's highest filled and lowest empty Kohn–Sham levels are given where they lie at the guest, shifted for its images, which can put them outside the gap.", "cells": "The film is modelled by 6 periodic cells, with no surface, which were chosen from 8 for a low energy, a wide gap and few dangling bonds. First the learned potential PET-MAD-S 1.6 quenched them from the melt at a median rate of about 70 K/ps, with springs to keep hot anions from pairing. r²SCAN, in an earlier build of our DFT code, then aged each by keeping whichever of over 100 local disturbances lowered it, and r²SCAN+rVV10 relaxed it to zero stress. This record uses 2 of them.", "check_against_measurements": "We found no measured energy of solution or charge level to check these against. Ten ions' bonds in silica, two silicate glasses and As₂Se₃ were a mean of 3.7% from those in X-ray absorption, and mostly too long, which missed our mark of 3%. The measured ions have compensating charges nearby, which these lack, and six are in a glass of another composition.", "known_errors": "Cells scatter by a median 0.14 eV, and in 10 trials another seed's first search moved the stablest energy by a mean of 0.15 eV (each about 6% of a typical one), and at worst by 0.65 eV. In cells four times as large, 9 energies at charge +1 moved by a mean of 0.02 eV (about 1%), 16 at +2 by 0.10 eV (2%), and 10 at higher charges by 0.25 eV (5%), and at worst by 0.53 eV. About a tenth of charged sites have a potential that is centred away from the guest, and can be further off. VASP's r²SCAN, at the same structures, differed from 21 energies of solution by a mean of 0.04 eV (1.5%). A search twice as hard found a site over 0.1 eV lower for 16 of 81 charges, and ended that much higher for 3. Real films have rarer and deeper sites, and other defects, than a few small cells do, and their density may differ.", "film_alone": {"atoms_in_a_cell": {"Al": 28, "O": 70, "Si": 14}, "density_g_per_cm3": 2.85, "r²SCAN_permittivity_at_Γ_as_a_median_of_three_cells": {"static": 6.53, "optical": 2.55}, "gap_at_Γ_eV": {"r²SCAN": 4.64, "r²SCAN+rVV10": 4.55, "PBEsol": 3.92, "HSE06": 5.75, "DD-PBE0": 7.94}}, "definitions": "An energy of solution is that of moving one atom from its own crystal (bcc Cs, relaxed in each semilocal method on a dense mesh), or from the vacuum, to the lowest site found in a cell. Any electrons go to or from the middle of that method's gap. A real contact sets another Fermi level, and each eV higher adds the charge × 1 eV, so a negative energy needn't mean that the metal dissolves. A charge is the whole cell's, and needn't be the guest's oxidation state. Its images are corrected by Kumagai and Oba's scheme. Charges from 0 to +1 were tried. A learned potential relaxed over 100 starts in a cell, in its voids and its bonds, and at each charge r²SCAN relaxed the lowest few and some others. The guest replaces no atom, so a slow reaction with the film could end lower. A charge has values only if r²SCAN leaves no loose electron, hole or spin in the film in at least half of the cells, though the film's own bonds may take up or give a pair of electrons. A level under 0 or over the gap lies in a band. Two of the film's atoms count as bonded up to 0.33 Å over their covalent radii's sum, unless both are Si, Ge, B or P and they share two or more N, O or C neighbours. A bond is listed as broken or made only if their distance also changes by over 0.5 Å, and a metal's contacts with metals, Si or Ge aren't listed.", "stablest_charge_at_mid-gap": {"r²SCAN": "+1", "r²SCAN+rVV10": "+1", "PBEsol": "+1", "HSE06": "+1", "DD-PBE0": "+1"}, "its_mean_energy_of_solution_eV": {"from_its_crystal": {"r²SCAN": -1.21, "r²SCAN+rVV10": -1.63, "PBEsol": -1.28}, "from_the_free_atom": {"r²SCAN": -1.89, "r²SCAN+rVV10": -2.4, "PBEsol": -2.05, "HSE06": -1.82, "DD-PBE0": -2.24}}, "references'_moments_μB": {"the_free_atom": 1.0}, "mean_charge_levels_over_the_valence_edge_eV": {"r²SCAN": {"+1/0": 4.1}, "r²SCAN+rVV10": {"+1/0": 4.08}, "PBEsol": {"+1/0": 3.9}, "HSE06": {"+1/0": 5.04}, "DD-PBE0": {"+1/0": 6.35}}, "methods_agree_on": {"the_stablest_charge": true, "the_sign_from_its_crystal": true, "the_sign_from_the_free_atom": true}, "by_charge": {"0": {"mean_from_its_crystal_eV": {"r²SCAN": 0.57, "r²SCAN+rVV10": 0.17, "PBEsol": 0.67}, "mean_from_the_free_atom_eV": {"r²SCAN": -0.1, "r²SCAN+rVV10": -0.6, "PBEsol": -0.11, "HSE06": 0.35, "DD-PBE0": 0.14}, "r²SCAN_lowest_sites": {"cell 1": {"from_its_crystal_eV": 0.52, "the_same_in_VASP_6.6.1_eV": 0.5, "film's_bonds_changed": {"broken": {"Al–O": 1, "Si–O": 1}, "made": {"Al–O": 1, "Si–O": 1}}, "neighbours_Å": "O 2.64, O 2.78, O 2.80, O 2.89, O 2.95, O 2.97, O 2.99, O 3.61", "guest's_Bader_charge_e": 0.87, "cell's_moment_μB": 1.0, "atoms_within_3.6_Å_of_the_guest_xyz": "O 0.61 -1.95 -1.67; O 0.10 -0.89 2.64; O -0.88 2.64 0.28; O -2.34 0.21 1.68; O -1.64 -0.78 -2.32; O 2.01 0.69 2.06; O 2.63 1.39 -0.32; Si -0.39 -1.63 -2.89; Si 2.61 1.88 1.18; Si 1.02 0.32 3.27; Al -2.97 -1.40 1.37"}, "cell 2": {"from_its_crystal_eV": 0.62, "film's_bonds_changed": {"broken": {"Al–O": 4, "Si–O": 1}, "made": {"Al–O": 3}}, "neighbours_Å": "O 2.81, O 2.84, O 2.96, O 3.02, O 3.14, O 3.24, O 3.26, O 3.32, O 3.38, O 3.42, O 3.48", "guest's_Bader_charge_e": 0.88, "cell's_moment_μB": 1.0, "guest's_Hirshfeld_moment_μB": 0.01, "highest_filled_level": {"over_the_film's_valence_edge_eV": 2.79, "share_on_the_guest": 0.0}, "atoms_within_3.6_Å_of_the_guest_xyz": "O 2.47 -0.94 -0.94; O -2.80 0.46 -0.17; O 2.08 1.55 1.43; O -1.79 -2.08 1.27; O 0.54 3.09 0.10; O -0.20 -0.39 3.21; O -2.45 -1.43 -1.61; O 1.86 2.03 -1.85; Si 1.03 2.75 1.66; O -0.31 2.32 2.44; O -0.19 -1.69 -2.97; Al 2.90 0.51 -1.78; O -2.39 0.78 2.41; Al -2.20 -2.76 -0.40; O 2.40 -2.31 1.24; Al -1.06 -1.85 2.87"}}}, "+1": {"mean_from_its_crystal_eV": {"r²SCAN": -1.21, "r²SCAN+rVV10": -1.63, "PBEsol": -1.28}, "mean_from_the_free_atom_eV": {"r²SCAN": -1.89, "r²SCAN+rVV10": -2.4, "PBEsol": -2.05, "HSE06": -1.82, "DD-PBE0": -2.24}, "r²SCAN_lowest_sites": {"cell 1": {"from_its_crystal_eV": -1.0, "the_same_in_VASP_6.6.1_eV": -0.97, "charge_correction_in_that_eV": 0.37, "film's_bonds_changed": "none", "neighbours_Å": "O 2.65, O 2.72, O 2.77, O 2.78, O 2.84, O 2.92, O 3.13", "guest's_Bader_charge_e": 0.87, "cell's_moment_μB": 0, "atoms_within_3.6_Å_of_the_guest_xyz": "O 0.40 -2.10 -1.56; O 0.25 -0.80 2.59; O 2.49 1.12 -0.46; O -0.91 2.61 0.28; O -2.28 0.20 1.69; O -1.76 -0.74 -2.20; O 2.23 0.73 2.07; Si -0.53 -1.61 -2.78; Si 2.76 1.79 0.96; Si 1.18 0.41 3.24; Al -2.84 -1.42 1.46"}, "cell 2": {"from_its_crystal_eV": -1.43, "charge_correction_in_that_eV": 0.36, "film's_bonds_changed": {"broken": {"Al–O": 2, "Si–O": 1}, "made": {"Al–O": 1, "Si–O": 1}}, "neighbours_Å": "O 2.68, O 2.83, O 2.88, O 2.88, O 2.97, O 3.01, O 3.04, O 3.05, O 3.31, O 3.35, O 3.36", "guest's_Bader_charge_e": 0.86, "cell's_moment_μB": 0, "atoms_within_3.6_Å_of_the_guest_xyz": "O -2.22 -1.12 -1.00; O 0.03 -1.86 -2.14; O 2.17 0.06 1.89; O 0.37 -1.67 2.31; O 2.77 0.89 -0.56; O -1.19 2.54 1.09; O 1.46 2.46 1.02; O 0.69 1.80 -2.36; Si 2.64 1.32 0.99; O 1.25 -3.06 -0.05; Si -3.31 -0.24 -0.30; O -3.06 -0.25 1.34; O -3.04 1.39 -0.37; Al -1.64 -1.53 -2.59; Si 0.14 3.39 0.80; Al -2.68 1.70 1.54; O -1.28 0.21 -3.28; Si 1.13 -2.92 -1.66; Al 0.27 -3.27 1.40; Si 1.94 -1.27 2.73"}}}}, "doubts": ["Some of these results are doubtful; see the notes after them."], "notes_on_the_results": {"doubts": ["At charge 0 in cell 1, in r²SCAN, r²SCAN+rVV10, PBEsol and HSE06, an electron lies in the film, away from the guest.", "At charge 0 in cell 1, in DD-PBE0, much of the spin lies in the film, away from the guest.", "At charge 0, the cells' sites rank quite differently in DD-PBE0 than in r²SCAN, so the mean there is probably too high, and its levels unsure."]}, "run_times": ["relaxations with a learned potential, and not DFT, 8 runs (113 atoms): 8 to 23 s each on one shared H100.", "relaxations at each charge, in r²SCAN at the searches' cutoff, in our DFT code, 2 runs (113 atoms): 40 to 42 s each on one H100.", "single points in r²SCAN, then r²SCAN+rVV10, then PBEsol, with the search for lower states, in our DFT code, 6 runs (112 to 113 atoms): 40 to 249 s each on 8 vCPUs (AMD EPYC, AMD EPYC 9755).", "single points in HSE06, then DD-PBE0, with the search for lower states, in our DFT code, 2 runs (112 atoms): 13 to 15 s each on one H200.", "relaxations of the film with the guest taken out, in r²SCAN at the searches' cutoff, in our DFT code, 2 runs (112 atoms): 157 to 294 s each on 4 vCPUs (AMD EPYC 9755).", "single points in r²SCAN, with the search for lower states, in our DFT code (112 atoms): 49 s on 8 vCPUs (AMD EPYC 9755).", "single points in HSE06, then DD-PBE0, with the search for lower states, in our DFT code, 4 runs (113 atoms): 19 to 31 s each on one H100.", "relaxations at each charge, in r²SCAN at the searches' cutoff, in our DFT code (113 atoms): 89 s on 4 vCPUs (AMD EPYC 9755).", "the free atom in r²SCAN, in our DFT code (1 atoms): 30 s on 8 vCPUs (AMD EPYC).", "the free atom in r²SCAN+rVV10, in our DFT code (1 atoms): 37 s on 8 vCPUs (AMD EPYC).", "the free atom in PBEsol, in our DFT code (1 atoms): 22 s on 8 vCPUs (AMD EPYC).", "the free atom in HSE06, in our DFT code (1 atoms): 32 s on 8 vCPUs (AMD EPYC).", "the free atom in DD-PBE0, in our DFT code (1 atoms): 79 s on 8 vCPUs (AMD EPYC 9755).", "the guest's own crystal, relaxed in r²SCAN, in our DFT code (1 atoms): 26 s on 8 vCPUs (AMD EPYC).", "the guest's own crystal, relaxed in r²SCAN+rVV10, in our DFT code (1 atoms): 19 s on 8 vCPUs (AMD EPYC).", "the guest's own crystal, relaxed in PBEsol, in our DFT code (1 atoms): 12 s on 8 vCPUs (AMD EPYC)."]}